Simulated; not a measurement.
{"formula": "InGaN2", "space_group": "I-42d", "property": "Seebeck coefficient against doping and temperature", "of": {"carriers": "electrons"}, "method": {"name": "Boltzmann equation at a constant relaxation time, on r²SCAN's bands with spin–orbit coupling", "program": "The DFT code and BoltzTraP2 26.3.1", "known_error": "In our tests on 18 doped crystals with gaps under 1 eV in r²SCAN, it missed 76 measured coefficients by 24 μV/K in the median, and nine in ten by under 100."}, "notes": ["BoltzTraP2 interpolated the bands from 204 k-points that symmetry leaves distinct, and misses further points near the edges by about 2 meV.", "Each mass is that of one parabolic band with as many electrons and the same conductivity or Seebeck coefficient. Those are of the electrons alone, and count the undoped crystal's own among them.", "The values without an axis are for grains of all orientations side by side.", "While one sign of carrier conducts, the coefficient depends on how the relaxation time changes with energy, and not on its length. The second set of values has scattering in proportion to the density of states, which in doped crystals missed measurements by more, nearly always falling short, and sometimes had the wrong sign.", "The highest power factor is sought among the dopings of 10¹⁷ to 10²¹ per cm³ that give the coefficient the carriers' own sign, and leave the Fermi level within 0.5 eV of the gap.", "Doping only moves the Fermi level in the static crystal's bands, which is crude at 10²¹ per cm³. Phonon drag and polarons are left out, and whether the crystal can be so doped or so heated isn't calculated."], "caution": "Some of these results are doubtful; see the notes after them.", "structure": {"cell": {"a": 4.771, "c": 9.364}, "sites": [["In", "4a", 0, 0, 0], ["Ga", "4b", 0, 0, 0.5], ["N", "8d", 0.2863, 0.25, 0.125]], "relaxed_in": "r²SCAN", "starting_structure": "a calculated one from the Alexandria database"}, "values": {"net_doping_per_cm3": [1e+18, 1e+19, 1e+20, 1e+21], "seebeck_coefficient_microvolt_per_K": {"300 K": [-193, -64, null, null], "600 K": [-284, -120, null, null], "900 K": [-326, -167, null, null]}, "seebeck_coefficient_with_scattering_by_density_of_states_microvolt_per_K": {"300 K": [-141, -28, null, null], "600 K": [-221, -65, null, null], "900 K": [-268, -100, null, null]}, "seebeck_coefficient_by_axis_microvolt_per_K": {"a": {"300 K": [-193, -64, null, null], "600 K": [-285, -121, null, null], "900 K": [-327, -167, null, null]}, "c": {"300 K": [-193, -63, null, null], "600 K": [-284, -120, null, null], "900 K": [-325, -166, null, null]}}, "conductivity_over_relaxation_time_1e18_per_ohm_m_s": {"300 K": [0.28, 2.3, null, null], "600 K": [0.25, 2.2, null, null], "900 K": [0.24, 2.0, null, null]}, "conductivity_over_relaxation_time_by_axis_1e18_per_ohm_m_s": {"a": {"300 K": [0.28, 2.3, null, null], "600 K": [0.25, 2.1, null, null], "900 K": [0.24, 2.0, null, null]}, "c": {"300 K": [0.29, 2.3, null, null], "600 K": [0.25, 2.2, null, null], "900 K": [0.24, 2.0, null, null]}}, "undoped_seebeck_coefficient_microvolt_per_K": {"600 K": -492, "900 K": -307}, "undoped_seebeck_coefficient_with_scattering_by_density_of_states_microvolt_per_K": {"600 K": -596, "900 K": -373}, "undoped_seebeck_coefficient_by_axis_microvolt_per_K": {"a": {"600 K": -494, "900 K": -309}, "c": {"600 K": -488, "900 K": -303}}, "undoped_conductivity_over_relaxation_time_1e18_per_ohm_m_s": {"600 K": 0.0033, "900 K": 0.076}, "undoped_conductivity_over_relaxation_time_by_axis_1e18_per_ohm_m_s": {"a": {"600 K": 0.0033, "900 K": 0.075}, "c": {"600 K": 0.0034, "900 K": 0.077}}, "undoped_carriers_of_each_sign_per_cm3": {"600 K": 1.2e+16, "900 K": 3e+17}, "fermi_level_above_the_conduction_band_bottom_eV": {"300 K": [0.02, 0.16, null, null], "600 K": [-0.03, 0.14, null, null], "900 K": [-0.1, 0.11, null, null]}, "conductivity_mass_in_electron_masses": {"300 K": [0.1, 0.12, null, null], "600 K": [0.11, 0.13, null, null], "900 K": [0.13, 0.14, null, null]}, "seebeck_mass_in_electron_masses": {"300 K": [0.091, 0.1, null, null], "600 K": [0.097, 0.11, null, null], "900 K": [0.1, 0.11, null, null]}, "highest_power_factor_over_relaxation_time_1e10_W_per_m_K2_s": {"300 K": 1.1, "600 K": 3.1, "900 K": 5.8}, "doping_at_that_power_factor_per_cm3": {"300 K": 2e+18, "600 K": 8e+18, "900 K": 2e+19}, "seebeck_coefficient_at_that_power_factor_microvolt_per_K": {"300 K": -132, "600 K": -134, "900 K": -130}, "gap_of_these_bands_eV": 0.78}, "ground_state": {"method": "r²SCAN", "program": "dft", "energy_above_hull_meV_per_atom": 33, "magnetic_order": "none"}, "notes_on_the_results": {"notes": ["The undoped crystal's own electrons and holes change the coefficient by 10 μV/K or more up to 10¹⁸ per cm³ at 900 K, and the second set's often at heavier doping and lower temperature too. Those values hang on the gap, and on giving electrons and holes the same relaxation time. r²SCAN usually makes a gap too narrow. HSE06 gives these bands a gap of 1.50 eV.", "The bands have a gap of 0.78 eV, against a gap of 0.77 eV without spin–orbit coupling.", "Within 0.3 eV of their bottom, the conduction bands have minima at Γ (one valley).", "The undoped values hang on the gap, and the coefficient above all on the assumption that electrons and holes have the same relaxation time. At 600 K they hold only for a perfect crystal, since a real one's defects can outnumber so few carriers. At 300 K the gap is too wide for the sums to give them.", "A null Seebeck coefficient at one doping is where the Fermi level would lie over 0.5 eV beyond the gap, which wasn't calculated.", "The remaining notes are on the crystal's structure and ground state.", "At its size, the gap in r²SCAN is typically 20 to 40% too narrow, by our tests, and can be under half the real one."]}, "run_times": {"this_property": ["r²SCAN+SOC single point with band energies, 3 runs (8 atoms, 200 k-points): from 11 s (bands at 84 k-points) to 14 s (bands at 88 k-points) on 16 vCPUs (AMD EPYC), summing to 37 s.", "r²SCAN+SOC single point with band energies (8 atoms, 200 k-points, bands at 8 k-points): 15 s on 4 vCPUs (AMD EPYC).", "BoltzTraP2, band interpolation and Boltzmann transport (8 atoms, 14 bands, 204 irreducible k-points): 18 s on 4 vCPUs (AMD EPYC).", "BoltzTraP2, band interpolation and search for valleys (8 atoms, 14 bands, 204 irreducible k-points): 15 s on 4 vCPUs (AMD EPYC).", "Together these used 13 vCPU-minutes."]}}